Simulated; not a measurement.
{"formula": "CaMg2SbAs", "space_group": "P3m1", "property": "spin–orbit splittings at the band edges", "method": {"name": "r²SCAN with spin–orbit coupling", "program": "dft", "known_error": "In our tests on 11 semiconductors with no atom heavier than tellurium, r²SCAN's split-off energies were typically 5% under the measured ones (in Carrier and Wei, arXiv:cond-mat/0403409), while its gaps are usually too narrow, and its spin splittings have had only one test against measurement (Sakano et al., arXiv:1205.3005)."}, "notes": ["The bands, and so the gap, were made self-consistent with spin–orbit coupling, with no atom moved.", "The remaining notes are on the crystal's structure and ground state.", "The gap in r²SCAN+rVV10 is typically 20 to 30% too narrow, by our tests.", "With spin–orbit coupling a gap in r²SCAN+rVV10 is usually too narrow, so it needn't be nearer the real one than the gap without."], "values": {"r²SCAN_gap_without_the_coupling_eV": 1.37, "r²SCAN_gap_with_the_coupling_eV": 1.19, "valence_top_at": "Γ", "conduction_bottom_at": "M", "valence_split_off_energy_eV": 0.52, "valence_spin_splitting_meV": 0, "valence_spin_splitting_coefficient_α_eV_Å": "under 0.05", "conduction_spin_splitting_meV": 0, "conduction_spin_splitting_coefficient_α_eV_Å": 0.06}, "structure": {"cell": {"a": 4.494, "c": 7.31}, "sites": [["Ca", "1a", 0, 0, 0], ["Mg", "1b", "1/3", "2/3", 0.3447], ["Mg", "1c", "2/3", "1/3", 0.6075], ["Sb", "1b", "1/3", "2/3", 0.7442], ["As", "1c", "2/3", "1/3", 0.2387]], "relaxed_in": "r²SCAN+rVV10", "starting_structure": "a calculated one from the Open Quantum Materials Database"}, "ground_state": {"method": "r²SCAN+rVV10", "program": "dft", "energy_above_hull_meV_per_atom": 24, "magnetic_order": "none"}, "notes_on_the_results": {"notes": ["Without the coupling, the valence edge at Γ has three levels within 50 meV. With it, the second pair of levels there lies 67 meV lower than the first, and the third 555 meV lower. That fits one threefold level which the crystal field has split, with a split-off energy of 520 meV, though the levels' orbitals weren't examined.", "Without the coupling, the conduction edge isn't a threefold level that lies clear of the other bands, so it gets no split-off energy.", "Spins at the valence edge: the band's two branches lie within 1 meV of each other. Near Γ they have no splitting that is linear in k, or one with a coefficient under 0.05 eV Å.", "Spins at the conduction edge: the band's two branches lie within 1 meV of each other. Near M they part by 2αk, with a linear coefficient α of 0.06 eV Å along [0 1 0] and next to nothing across it. The spins keep mostly to one axis, roughly along [2 1 0]. Their component along it makes up 100% of their squared length, with each direction of k weighted by its splitting squared. The points that are equivalent to it, or nearly, have other axes, and over them all the share is 48%. Rashba's pattern makes up 49% of the spins' squared length, with the same weights."]}, "run_times": {"this_property": ["r²SCAN single point, 2 runs (5 atoms): 7 s (100 k-points) and 9 s (375 k-points) on 4 vCPUs (AMD EPYC).", "r²SCAN single point with band energies, 2 runs (5 atoms, 100 k-points): 7 s (bands at 25 k-points) and 14 s (bands at 69 k-points) on 4 vCPUs (AMD EPYC).", "r²SCAN+SOC single point with band energies (5 atoms, 100 k-points, with a search for the band edges over many further k-points): 10 s on 16 vCPUs (AMD EPYC).", "Together these used 5.1 vCPU-minutes."]}}